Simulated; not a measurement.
{"formula": "MgIn2Sn2", "space_group": "P4/mbm", "property": "orbital make-up of the electronic states", "method": {"name": "r²SCAN, with Löwdin's projections of the states", "program": "our DFT code", "known_error": "In our tests on 61 crystals, our DFT code and VASP agreed within 0.05 eV on a centre and 1 point on a share nine times in ten, but another choice of orbitals often changes a share by 10 to 60% of itself, and typically moves a centre by 0.1 eV, or by 0.3 for an early metal's d and 0.7 for a metal's p."}, "notes": ["Our DFT code projects the states on free atoms' orbitals, made orthogonal by Löwdin's method, and our own script averages over energy, so counts and shares are approximate.", "A shell's centre is the mean energy of the middle 80% of its filled states, over all its element's atoms, and its marks are the means around their 10% and 90% points. Its count includes its share of the bonds, so a formally empty shell has one too.", "Energies are from the Fermi level, and states are counted down to −17 eV. A shell may have gaps between its marks, so its centre is a mean and needn't be a level. Weight in a distant band can pull a mark far out, and the centre too.", "Densities of states are of both spins, and are converged to about 5%, except beside narrow peaks and in dips. Those at the Fermi level are averaged over about 0.1 eV, so beside a steep edge they take in its tail.", "The rest of the states lies in shells that aren't named, such as most elements' outer s, or in no orbital, as between the atoms. Most metals' empty p shells aren't projected on, so their neighbours' counts and shares take in part of that weight.", "These states are calculated without spin–orbit coupling, which would split In 5p and Sn 5p.", "The remaining notes are on the crystal's structure and ground state.", "r²SCAN puts grey tin, the reference for Sn, about 0.1 eV per atom too far below white tin, the metal (against the real difference in Mehl et al., arXiv:2010.07168). So a metal's formation energy can be about 0.1 eV too high for each Sn atom, as our fit to measured intermetallics also finds, with a wide scatter. That changes its energy above the hull only where elemental Sn is a competing phase."], "structure": {"cell": {"a": 7.73, "c": 4.529}, "sites": [["Mg", "2a", 0, 0, 0], ["In", "4h", 0.1707, 0.6707, 0.5], ["Sn", "4g", 0.3636, 0.8636, 0]], "relaxed_in": "r²SCAN", "starting_structure": "a calculated one from the Alexandria database"}, "values": {"filled_shells": {"In 5s": {"electrons_per_atom": 1.5, "centre_eV": -4.52, "lower_mark_eV": -8.4, "upper_mark_eV": -1.0}, "In 5p": {"electrons_per_atom": 1.8, "centre_eV": -3.55, "lower_mark_eV": -8.8, "upper_mark_eV": -0.6}, "Sn 5s": {"electrons_per_atom": 1.5, "centre_eV": -7.03, "lower_mark_eV": -9.8, "upper_mark_eV": -2.3}, "Sn 5p": {"electrons_per_atom": 2.8, "centre_eV": -3.04, "lower_mark_eV": -6.9, "upper_mark_eV": -0.6}}, "states_at_the_fermi_level_per_eV_per_atom": 0.43, "mean_states_per_eV_per_atom_in_ranges_from_the_fermi_level": {"−1.5 to 0 eV": 0.44, "−0.3 to 0 eV": 0.43, "0 to 0.3 eV": 0.44, "0 to 1.5 eV": 0.45}, "shares_at_the_fermi_level_percent": {"Sn 5p": 40, "In 5p": 31, "In 5s": 14, "Sn 5s": 6, "the rest": 9}, "states_at_the_fermi_level_per_eV_per_atom_of_its_element": {"In 5s": 0.15, "In 5p": 0.33, "Sn 5s": 0.062, "Sn 5p": 0.43}}, "ground_state": {"method": "r²SCAN", "program": "our DFT code", "energy_above_hull_meV_per_atom": 152, "magnetic_order": "none"}, "notes_on_the_results": {"notes": ["Within 1.5 eV of the Fermi level the density of states, per eV and atom and averaged over about 0.1 eV, is highest (0.53) at +0.55 eV. Within 1.5 eV of the Fermi level it is lowest (0.37) at +0.85 eV.", "The remaining notes are on the crystal's structure and ground state.", "Another structure of this formula, one from Alexandria in space group C2/m, lies 54 meV per atom below the crystal."]}, "run_times": {"this_property": ["Our DFT code, r²SCAN single point with density of states (10 atoms, 200 k-points, 1,215-point k-mesh for the density of states): 30 s on 16 vCPUs (Intel Xeon)."]}}